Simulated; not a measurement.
{"formula": "RuRhPt2", "space_group": "Cm", "property": "Bader charges", "method": {"name": "r²SCAN, with Bader's analysis of the density", "program": "our DFT code", "known_error": "In our tests on over 100 crystals, our DFT code's and VASP's mean charges of an element differed by 0.01 e in the median, and by about 0.3 e at most, in perchlorates, where our DFT code's match a calculation with all the electrons."}, "notes": ["A Bader charge is not an oxidation state: in a salt it's usually smaller, and in an alloy it also counts how the atoms share the space.", "Our own script averages the atoms' charges, and gives any maximum of the density on a bond between two like atoms of a non-metal or metalloid to those atoms.", "Electrons between the atoms, as in an electride, count as an atom's unless the density has a maximum there.", "The values leave out spin–orbit coupling."], "structure": {"cell": {"a": 9.065, "b": 2.725, "c": 4.741, "beta": 99.83}, "sites": [["Ru", "2a", 0, 0, 0], ["Rh", "2a", 0.2579, 0, 0.7654], ["Pt", "2a", 0.5047, 0, 0.5087], ["Pt", "2a", 0.7494, 0, 0.2499]], "relaxed_in": "r²SCAN", "starting_structure": "a calculated one from the Alexandria database"}, "values": {"mean_charges_e": {"Ru": 0.36, "Rh": 0.12, "Pt": -0.24}, "mean_basin_volumes_Å3": {"Ru": 13.2, "Rh": 13.4, "Pt": 15.5}}, "ground_state": {"method": "r²SCAN", "program": "our DFT code", "energy_above_hull_meV_per_atom": 28, "magnetic_order": "none"}, "run_times": {"this_property": ["Our DFT code, r²SCAN single point with Bader charges (4 atoms, 3,456 k-points): 20 s on 16 vCPUs (Intel Xeon)."]}}